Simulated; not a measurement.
{"title": "A matched pair for the selective deposition of Ru: Ru(EtCp)₂, with hexyne as the inhibitor, on Ru(0001) and on Al₂O₃", "precursor": "Ru(EtCp)₂ [bis(ethylcyclopentadienyl)ruthenium]", "inhibitor": "hexyne [3-hexyne]", "co-reactant": "H₂ [hydrogen]", "series": ["Selective deposition: Ru(EtCp)₂ [bis(ethylcyclopentadienyl)ruthenium], after each inhibitor, on two surfaces. The first is bare Ru(0001), and the second is amorphous Al₂O₃ with 7.2 OH per nm²", "Selective deposition: Ru(EtCp)₂ [bis(ethylcyclopentadienyl)ruthenium], after hexyne [3-hexyne], on two surfaces. The first is bare Ru(0001), and the second is each member in turn"], "method": "Plane-wave PAW DFT, on periodic slabs. Learned potentials quenched any glass and proposed the poses and paths, and r²SCAN+rVV10 refined the lowest, so it gives the structures, bond lengths and charges. The other functionals' energies are single points on those structures, with hybrids only where the slab has a gap. A lower pose or path may exist, and only a few sorts of first reaction were searched. On a layer those were up to three sorts at what is left of the surface, and one attack on the inhibitor.", "known_errors": "Such calculations failed our test of whether they predict a measured selectivity. A kinetic rule, which we fixed beforehand, turned their energies into a call of growth on one surface, on the other, or with no selectivity. It was right for 22 of 50 published cases (44%), where always saying “no selectivity” is right for 25. Of the 25 selective cases it got 6 and had 3 backwards, and it called 9 of the other 25 selective. Where all the functionals agreed it was right for 19 of 38. On 24 further cases it got 11, as does that same guess. This tests the slabs, the energies and that rule together, and says nothing of any one energy's accuracy. The simpler comparisons of rates that are given here weren't tested themselves, and neither they nor the methods' agreement should be read as a forecast of whether or where a film grows. Each surface is one small, ideal patch, which is taken to stay as it is. A rate is that of the most reactive site that was found, however scarce, so a face with few such sites can seem as reactive as one with many. Steps, grain boundaries, dirt, later reactions, the precursor's decomposition in the gas and the growth of nuclei are left out, so a ratio of first steps' rates isn't a film's selectivity. This method's transition states missed our check against measurements: r²SCAN+rVV10 put 18 of 19, mostly of small molecules on silicon and metals, lower against the gas than experiments do, and was off by 0.38 eV on average (76% of their mean size, or 3.7 decades in a rate at 250 °C), and rev-vdW-DF2 by 0.30 eV (59%). A second check judged r²SCAN+rVV10's mean errors by pass marks that we fixed beforehand. Its measurements are mostly of small molecules, and its desorptions mostly of weakly bound ones, near 200 K. The 55 free-energy barriers to desorption from metals were 22% off, mostly too high, which passes, but is no better than guessing one value for all (rev-vdW-DF2 was 30% off, mostly too low, and misses). Without Au and Ag r²SCAN+rVV10's error is 32%, which would miss. The 31 on bare oxides and graphite were 18% off, which passes (rev-vdW-DF2 was 29% off, and misses). The 20 prefactors of desorption were 1.5 decades off, mostly too high, which only just passes, but is no better than guessing one value for all. The 16 free-energy barriers to a first reaction on metals were 26% off, mostly too low, which misses (rev-vdW-DF2 was 26% off, mostly too low, and misses). The 14 free-energy barriers to a layer's decomposition on metals were 51% off, mostly too high, which misses, and is no better than guessing one value for all (rev-vdW-DF2 was 50% off, and misses). The worst was four times too high, in a perfect layer that left its fragments no free site, and 3 more layers gave no value. The 10 chances that a precursor reacts at a collision were 4.2 decades off, too high in 8, which misses, and is no better than guessing one value for all (rev-vdW-DF2 was 4.0 decades off, too high in 8, and misses). About half of those references are our estimates from the dose that saturates a face, whereas the calculation is for its best site. The 12 chances that H₂ or CH₄ reacts at a collision with a metal were 1.6 decades off, too high in 12, which passes (rev-vdW-DF2 was 1.0 decades off, too high in 10, and passes). The 43 full layers' densities were 27% off, which misses. On metals the outcome was right for 42 of 43 molecules that react on heating, and 18 of 27 that leave whole, which misses. Another 5 of its slowest cases hadn't ended. No rate was checked for a precursor of Mo, Ru or Hf, on a native oxide, or for any precursor on a layer. The Al₂O₃ slab isn't in its lowest form. The values here count from the slab as it was prepared, unless they say otherwise.", "definitions": "Energies are electronic ones, in eV, with no zero-point term. A binding energy, a top and a reaction energy count from the surface and the molecule apart, and are negative where they lie lower. A reaction's top is its highest saddle, or what stands in for one, and its products may lie higher still. Its barrier is that top above the whole molecule's bound state, as it's given. No barrier was searched between that state and the gas or a path's start, so the desorption barrier is taken as the binding's size. A reaction's values are those of the site where its path was followed, and its product may lie lower at another. A table of the fastest reaction's rates takes each method's own fastest at each temperature. But on a layer each reaction's way in from the gas was followed too, and gives the top where it's the harder step. A layer's loss counts from the intact layer, with any co-reactant apart. It's that of one of the better-held molecules, so a weaker one may go sooner, and the last ones later. A method that has no value for it is given r²SCAN+rVV10's in the fates. Those and the uptakes are a freshly dosed layer's, before any co-reactant. A star marks what is bound to the surface, and ·H a molecule or ligand that has taken up a hydrogen.", "rates": {"about": "Rates are by transition-state theory, from each named method's energies on r²SCAN+rVV10's structures, with a value for each temperature. The spread is the range of the methods' logarithms. rev-vdW-DF2 and optB88-vdW are close kin, so their agreement shows little. Gases are ideal, with their translation, rigid rotation, symmetry number and spin. Calculated vibrations are r²SCAN+rVV10's harmonic ones, of the whole molecule and of the surface's light atoms that it engages. A small imaginary one counts as real, and any under 50 cm⁻¹ is raised to that. Estimated vibrations come from a rule of ours, which turns a gas's rigid motions into soft vibrations and is fitted to calculated ones, so their prefactors are only typical ones. On 919 calculated states, most of them outside that fit, it misses the free energy's thermal part by 12% on average (about 13-fold in a rate at 280 °C), and by far more with bulky ligands, so it's shifted to match a like calculated state where there is one. For a bulky precursor that is bonded or reacting on an insulator's layer, that shift instead comes from fits of ours to how tightly its structure is held, made on about 4,000 calculated states. With each face left out in turn, they miss those states' thermal part by 5% on average (about threefold in a rate at 250 °C). They're less sure in the most crowded states, and at a top that is no saddle. On a conductor's layer the same fits are used, and are less sure, since they were made on insulators. They're corrected there by half of their mean miss on the clean face, for that precursor or else for others. Every site is taken to cover 0.2 nm², to match the calculated one, to ignore its neighbours and to trap each molecule that strikes it while it's empty. Desorption follows from that by detailed balance. “At once” marks a constant over kT/h, about 10¹³ s⁻¹, where this theory fails and no spread is given. A reaction's rate is how fast an unreacted site is converted for good, if that were its only reaction. A product can fall back until its by-product leaves, or until a further step uses it up, which is assumed to take a second. Only the time that a site spends unreacted is counted, so a rate can exceed that step's. A layer's group that leaves as a molecule counts as lost only once it's in the gas. An H atom that splits off an arriving molecule on a metal is assumed not to return. The rate includes the wait for a molecule, so it can't exceed the collisions, and methods that all reach that limit may still differ on the barrier. Tunnelling, other conformers and a weakly bound molecule's free gliding are left out, so the spread isn't the whole error. These are single steps on an ideal face, and not rates of growth.", "celsius": [150, 250, 350], "pressures_Pa": {"precursor": 10, "inhibitor": 100, "co-reactant": 100}}, "surfaces": {"Ru(0001)": {"is": "bare Ru(0001)", "work_function_eV": {"r²SCAN+rVV10": 5.15}}, "Al₂O₃": {"is": "amorphous Al₂O₃ with 7.2 OH per nm²", "note": "This is one patch of 1.1 nm² of one glass, whose sites differ from each other and from other patches'.", "slab's_band_edges_from_the_vacuum_eV": {"r²SCAN+rVV10": {"highest_filled": -6.72, "lowest_empty": -2.14}, "HSE06-D3(BJ)": {"highest_filled": -7.6, "lowest_empty": -1.92}}}}, "precursor_on_the_clean_surfaces": {"Ru(0001)": {"cell": "1.01 nm², 64 atoms before the gas, 3×3 k-points and 510 eV", "doubts": ["Some of these results are doubtful; see the notes after them."], "whole_molecule": {"shortest_distances_Å": {"its Ru to the face's Ru": 2.56, "its C to the face's Ru": 2.14}, "its_most_stretched_bond": "Ru–C, by 114%", "bader_charge_of_the_bound_molecule_e": -0.38, "binding_energy_eV": {"r²SCAN+rVV10": -3.15, "rev-vdW-DF2": -2.7, "optB88-vdW": -2.62, "spread": "0.53 eV (17%)"}, "vibrations": "calculated", "desorption": {"log10_prefactor_per_second_at_250_C": 18.1, "log10_rate_constant_per_second": {"r²SCAN+rVV10": [-20.3, -13.0, -8.0], "rev-vdW-DF2": [-15.0, -8.6, -4.3], "optB88-vdW": [-14.0, -7.9, -3.7], "spread": [6.3, 5.1, 4.3]}}}, "fastest_reaction_by_r²SCAN+rVV10_at_250_C": {"equation": "Ru(EtCp)₂ → C₁₄H₁₇Ru* + H*, by C–H scission", "doubts": ["Its top is the highest structure on the lowest way through all that DFT's search calculated, and may be no true saddle.", "Some of these results are doubtful; see the notes after them."], "sort": "scission of one of its C–H bonds", "lengths_at_its_top_Å": {"C–H, parting": 1.44}, "bader_charge_of_the_gas's_atoms_at_its_end_e": -0.59, "barrier_eV": {"r²SCAN+rVV10": 0.21, "rev-vdW-DF2": 0.18, "optB88-vdW": 0.22, "spread": "0.04 eV (19%)"}, "reaction_energy_eV": {"r²SCAN+rVV10": -3.94, "rev-vdW-DF2": -3.44, "optB88-vdW": -3.31, "spread": "0.63 eV (16%)"}, "vibrations": "calculated", "log10_prefactor_per_second_at_250_C": 13.0, "notes_on_the_results": {"doubts": ["An approximate top stands in for its transition state, so its rate is rough.", "On its path the molecule comes near its periodic image, so the values include that contact."]}}, "log10_rate_of_the_fastest_reaction_per_site_per_second": {"r²SCAN+rVV10": [4.2, 4.1, 4.1], "rev-vdW-DF2": [4.2, 4.1, 4.1], "optB88-vdW": [4.2, 4.1, 4.1], "spread": [0.0, 0.0, 0.0]}, "other_reactions": [{"equation": "Ru(EtCp)₂ → Ru(EtCp)* + EtCp*", "no_result": "DFT followed it, but its top, its product or its rate was unsound, so its values are left out. As calculated it wasn't clearly faster than those that are given, though it might be."}], "notes_on_the_results": {"doubts": ["The bound molecule comes within 2.3 Å of its periodic image, so its energy includes that contact.", "The bound molecule has a bond far longer than in the gas (Ru–C, by 114%), so it's only loosely called whole. Its binding, and the barriers that count from it, are those of a molecule that has already opened or partly come apart."]}}, "Al₂O₃": {"cell": "1.11 nm², 111 atoms before the gas, 1×1 k-points and 540 eV", "doubts": ["Some of these results are doubtful; see the notes after them."], "whole_molecule": {"shortest_distances_Å": {"its Ru to the face's H": 2.82}, "bader_charge_of_the_bound_molecule_e": 0.03, "binding_energy_eV": {"r²SCAN+rVV10": -1.15, "rev-vdW-DF2": -0.99, "optB88-vdW": -1.34, "HSE06-D3(BJ)": -1.28, "ωB97M-V": -1.24, "spread": "0.35 eV (30%)"}, "vibrations": "calculated", "desorption": {"log10_prefactor_per_second_at_250_C": 17.8, "log10_rate_constant_per_second": {"r²SCAN+rVV10": [5.5, 7.8, 9.4], "rev-vdW-DF2": [7.3, 9.4, 10.7], "optB88-vdW": [3.2, 6.0, 7.9], "HSE06-D3(BJ)": [3.9, 6.6, 8.4], "ωB97M-V": [4.3, 6.9, 8.7], "spread": [4.1, 3.4, 2.8]}}}, "fastest_reaction_by_r²SCAN+rVV10_at_250_C": {"equation": "O–H* + Ru(EtCp)₂ → O–Ru(EtCp)* + EtCpH", "sort": "exchange of its EtCp with the face's O–H", "lengths_at_its_top_Å": {"O–H, parting": 1.93, "H–C, forming": 1.12, "Ru–O, forming": 3.01}, "barrier_eV": {"r²SCAN+rVV10": 2.02, "rev-vdW-DF2": 1.93, "optB88-vdW": 1.88, "HSE06-D3(BJ)": 2.23, "ωB97M-V": 2.27, "spread": "0.39 eV (19%)"}, "reaction_energy_with_the_by_product_in_the_gas_eV": {"r²SCAN+rVV10": 1.49, "rev-vdW-DF2": 1.57, "optB88-vdW": 1.25, "HSE06-D3(BJ)": 1.44, "ωB97M-V": 1.45, "spread": "0.32 eV (21%)"}, "desorption_barrier_of_the_by_product_eV": {"r²SCAN+rVV10": 1.17, "rev-vdW-DF2": 1.15, "optB88-vdW": 1.24, "HSE06-D3(BJ)": 0.94, "ωB97M-V": 0.93, "spread": "0.31 eV (26%)"}, "vibrations": "calculated", "log10_prefactor_per_second_at_250_C": 11.4}, "log10_rate_of_the_fastest_reaction_per_site_per_second": {"r²SCAN+rVV10": [-13.5, -11.3, -9.8], "rev-vdW-DF2": [-14.3, -11.9, -10.4], "optB88-vdW": [-11.0, -8.1, -7.1], "HSE06-D3(BJ)": [-14.8, -12.1, -10.5], "ωB97M-V": [-15.5, -12.8, -11.1], "spread": [4.5, 4.7, 4.0]}, "notes_on_the_results": {"doubts": ["One of the face's protons moved to, or well towards, another atom under the bound molecule. The binding includes that, and no barrier to it was searched for."]}}}, "inhibitor_on_the_clean_surfaces": {"Ru(0001)": {"cell": "1.01 nm², 64 atoms before the gas, 3×3 k-points and 510 eV", "whole_molecule": {"shortest_distances_Å": {"its C to the face's Ru": 2.1}, "its_most_stretched_bond": "C–C, by 18%", "bader_charge_of_the_bound_molecule_e": -0.62, "binding_energy_eV": {"r²SCAN+rVV10": -3.57, "rev-vdW-DF2": -3.21, "optB88-vdW": -3.04, "spread": "0.53 eV (15%)"}, "vibrations": "calculated", "desorption": {"log10_prefactor_per_second_at_250_C": 18.8, "log10_rate_constant_per_second": {"r²SCAN+rVV10": [-23.7, -15.5, -10.0], "rev-vdW-DF2": [-19.3, -12.0, -7.1], "optB88-vdW": [-17.3, -10.4, -5.7], "spread": [6.4, 5.1, 4.3]}}}, "fastest_reaction_by_r²SCAN+rVV10_at_250_C": {"equation": "hexyne → C₆H₉* + H*, by C–H scission", "doubts": ["Some of these results are doubtful; see the notes after them."], "sort": "scission of one of its C–H bonds", "lengths_at_its_top_Å": {"C–H, parting": 1.59}, "bader_charge_of_the_gas's_atoms_at_its_end_e": -0.98, "barrier_eV": {"r²SCAN+rVV10": 0.36, "rev-vdW-DF2": 0.35, "optB88-vdW": 0.42, "spread": "0.07 eV (19%)"}, "top_eV": {"r²SCAN+rVV10": -3.21, "rev-vdW-DF2": -2.86, "optB88-vdW": -2.62, "spread": "0.59 eV (18%)"}, "reaction_energy_eV": {"r²SCAN+rVV10": -3.83, "rev-vdW-DF2": -3.44, "optB88-vdW": -3.21, "spread": "0.62 eV (16%)"}, "vibrations": "calculated", "log10_prefactor_per_second_at_250_C": 13.2, "notes_on_the_results": {"doubts": ["By r²SCAN+rVV10 at 250 °C its H could return within a second, so its rate holds only if that H is carried off.", "Its reaction energy is that of a lower form of the product, to which no way was calculated."]}}, "log10_rate_of_the_fastest_reaction_per_site_per_second": {"r²SCAN+rVV10": [5.5, 5.4, 5.4], "rev-vdW-DF2": [5.5, 5.4, 5.4], "optB88-vdW": [5.5, 5.4, 5.4], "spread": [0.0, 0.0, 0.0]}}}, "inhibitor_layers": {"Ru(0001)": {"form": "a layer of C₆H₉ from hexyne, held by C–Ru bonds (hexyne → C₆H₉* + ½ H₂)", "molecules_in_the_cell": 5, "molecules_per_nm2": 3.2, "height_Å": 4.8, "bonds_to_the_face": {"C–Ru": {"for_each_molecule": 6.4, "mean_Å": 2.18}}, "share_of_the_face_hidden_from_above": 0.94, "widest_opening_from_above_Å": 0.9, "widest_opening_with_one_missing_Å": 1.8, "energy_of_adding_the_first_eV": {"r²SCAN+rVV10": -3.16, "rev-vdW-DF2": -2.88, "optB88-vdW": -2.71, "spread": "0.45 eV (14%)"}, "loss_by_H₂": {"equation": "C₆H₉* + H₂ → hexyne + H*", "doubts": ["Some of these results are doubtful; see the notes after them."], "note": "Its top isn't given, as no sound one was located.", "reaction_energy_with_the_by_product_in_the_gas_eV": {"r²SCAN+rVV10": 1.73, "rev-vdW-DF2": 1.53, "optB88-vdW": 1.47, "spread": "0.26 eV (15%)"}, "vibrations": "calculated", "log10_rate_per_molecule_per_second": {"r²SCAN+rVV10": [-13.5, -7.6, -4.6], "rev-vdW-DF2": [-9.5, -5.5, -3.0], "optB88-vdW": [-8.5, -4.9, -2.5], "spread": [5.0, 2.7, 2.1]}, "notes_on_the_results": {"doubts": ["One of its bonds parts where no saddle was located, so its saddle is that of another stage.", "The layer is crowded, in that its weakest molecule gains 1.7 eV less than a lone one in r²SCAN+rVV10. Any one molecule's loss can relieve that, so a fast loss may only thin the layer."]}}}, "Al₂O₃": {"no_layer": "No layer was built, since by r²SCAN+rVV10 the whole molecule leaves within a second even at 100 °C, and no reaction that was found would leave a lasting product within an hour at 1 kPa and up to 400 °C."}}, "precursor_on_a_full_layer": {"Ru(0001)": {"cell": "1.57 nm², with 175 atoms in the slab and its layer, 2×2 k-points and a cutoff of 510 eV", "not_searched": ["No attack on the inhibitor was searched, since none of the usual sorts suits it and this precursor.", "The clean face's reaction Ru(EtCp)₂ → Ru(EtCp)* + EtCp* wasn't searched here."], "whole_molecule": {"shortest_distances_Å": {"its H to an inhibitor's H": 2.15}, "height_of_its_Ru_above_the_undisturbed_layer's_highest_heavy_atom_Å": 2.7, "bader_charge_of_the_bound_molecule_e": 0.01, "binding_energy_eV": {"r²SCAN+rVV10": -0.77, "rev-vdW-DF2": -0.66, "optB88-vdW": -0.92, "spread": "0.26 eV (34%)"}, "vibrations": "estimated", "desorption": {"log10_prefactor_per_second_at_250_C": 18.2, "log10_rate_constant_per_second": {"r²SCAN+rVV10": [10.4, 11.9, 12.9], "rev-vdW-DF2": [11.7, 12.9, "at once"], "optB88-vdW": [8.6, 10.4, 11.7], "spread": [3.1, 2.5, null]}}}, "fastest_reaction_by_r²SCAN+rVV10_at_250_C": {"equation": "Ru(EtCp)₂ → C₁₄H₁₇Ru* + H*, by C–H scission", "doubts": ["Some of these results are doubtful; see the notes after them."], "sort": "scission of one of its C–H bonds", "lengths_at_its_top_Å": {"C–H, parting": 1.52}, "barrier_eV": {"r²SCAN+rVV10": 1.98, "rev-vdW-DF2": 2.14, "optB88-vdW": 2.18, "spread": "0.20 eV (10%)"}, "top_eV": {"r²SCAN+rVV10": 1.21, "rev-vdW-DF2": 1.48, "optB88-vdW": 1.26, "spread": "0.27 eV (22%)"}, "reaction_energy_eV": {"r²SCAN+rVV10": 0.69, "rev-vdW-DF2": 1.02, "optB88-vdW": 0.8, "spread": "0.33 eV (48%)"}, "vibrations": "estimated", "log10_prefactor_per_second_at_250_C": 12.6, "notes_on_the_results": {"doubts": ["By r²SCAN+rVV10 at 250 °C its H could return within a second, so its rate holds only if that H is carried off.", "Its saddle wasn't followed down to the reactants and the products."]}}, "log10_rate_of_the_fastest_reaction_per_site_per_second": {"r²SCAN+rVV10": [-14.7, -12.2, -10.5], "rev-vdW-DF2": [-17.8, -14.8, -12.7], "optB88-vdW": [-15.3, -12.7, -10.9], "spread": [3.1, 2.6, 2.2]}}}, "precursor_on_a_layer_with_one_molecule_missing": {"Ru(0001)": {"cell": "1.57 nm², with 160 atoms in the slab and its layer, 2×2 k-points and a cutoff of 510 eV", "not_searched": ["No attack on the inhibitor was searched, since none of the usual sorts suits it and this precursor.", "The clean face's reaction Ru(EtCp)₂ → Ru(EtCp)* + EtCp* wasn't searched here."], "whole_molecule": {"shortest_distances_Å": {"its H to an inhibitor's H": 2.1}, "height_of_its_Ru_above_the_undisturbed_layer's_highest_heavy_atom_Å": 3.0, "bader_charge_of_the_bound_molecule_e": 0.01, "binding_energy_eV": {"r²SCAN+rVV10": -0.76, "rev-vdW-DF2": -0.66, "optB88-vdW": -0.93, "spread": "0.27 eV (36%)"}, "vibrations": "estimated", "desorption": {"log10_prefactor_per_second_at_250_C": 18.2, "log10_rate_constant_per_second": {"r²SCAN+rVV10": [10.5, 12.0, 13.0], "rev-vdW-DF2": [11.7, 13.0, "at once"], "optB88-vdW": [8.5, 10.3, 11.6], "spread": [3.2, 2.7, null]}}}, "fastest_reaction_by_r²SCAN+rVV10_at_250_C": {"equation": "Ru(EtCp)₂ → C₁₄H₁₇Ru* + H*, by C–H scission", "doubts": ["Some of these results are doubtful; see the notes after them."], "sort": "scission of one of its C–H bonds", "lengths_at_its_top_Å": {"C–H, parting": 1.55}, "barrier_eV": {"r²SCAN+rVV10": 0.94, "rev-vdW-DF2": 1.08, "optB88-vdW": 1.21, "spread": "0.27 eV (29%)"}, "top_eV": {"r²SCAN+rVV10": 0.17, "rev-vdW-DF2": 0.42, "optB88-vdW": 0.28, "spread": "0.25 eV (147%)"}, "reaction_energy_eV": {"r²SCAN+rVV10": -0.44, "rev-vdW-DF2": -0.18, "optB88-vdW": -0.35, "spread": "0.26 eV (59%)"}, "vibrations": "estimated", "log10_prefactor_per_second_at_250_C": 12.7, "notes_on_the_results": {"doubts": ["By r²SCAN+rVV10 at 250 °C its H could return within a second, so its rate holds only if that H is carried off."]}}, "log10_rate_of_the_fastest_reaction_per_site_per_second": {"r²SCAN+rVV10": [-2.3, -2.2, -2.1], "rev-vdW-DF2": [-5.2, -4.5, -4.0], "optB88-vdW": [-3.5, -3.2, -2.9], "spread": [2.9, 2.3, 1.9]}}}, "comparison": {"about": "These are calculated steps on ideal slabs, and no forecast of whether or where a film grows, even where the methods agree. A rule that we built on such steps called 22 of 50 published cases of selective deposition rightly (44%), where always saying “no selectivity” gets 25. What follows comes from the same states as the rates above. The precursor's uptake is how often an empty site gains it for at least a second. Where the bound molecule stays that long, every collision is assumed to count, less any that a calculated saddle before that state turns back. Otherwise it's the collisions times the chance of its likeliest reaction that leaves its central atom there. It has a range where a product can fall back or carry that atom off, or where the whole molecule, if it ignored its neighbours, would fill most sites but leaves within a second, as the further step that uses that state up takes a second or no time. Where r²SCAN+rVV10 has a by-product leave within that second, its calculated exit is the further step, and gives no range. By our own criterion the inhibitor stays where a lone molecule takes the layer's form within 100 s at 100 Pa, and then can't return to the gas within a second. A form that loses an H to a metal, or an acidic one to a bare metallic nitride's N or a metal's adsorbed O (whose hop to the metal is assumed), stays instead unless it's over 0.2 eV uphill in free energy, with that H adsorbed or gone as H₂ at 0.1 Pa, and always where we lack the H's energy. The layer is then taken to be complete, unless heat removes one of its molecules, or takes one over the top of a scission on a metal (other than a β hydrogen's), within a second, which may only thin it, and the precursor then has no rate. Nor has it where a form that wouldn't last crosses such a top, or loses one of two fragments other than H, sooner than it returns to the gas. Otherwise, where no form stays the surface is taken to be clean, though a few molecules may still break there, and where only another form does, whose layer wasn't calculated, the precursor has no rate. A layer is full by our own cut-off on what a further molecule gains, and a missing molecule's site is as it was before the inhibitor came. Further bonds, cross-links and reactions of a molecule's leftover ligands are left out, and only a few sorts of loss were searched. A form that has given off a by-product is assumed not to return, though on a hydroxylated oxide it might, by taking a neighbouring OH's proton.", "the_inhibitor's_fate": {"Ru(0001)": {"note": "These leave out its decomposition, which has no calculated rate.", "r²SCAN+rVV10": ["stays unless it decomposes", "stays unless it decomposes", "stays unless it decomposes"], "rev-vdW-DF2": ["stays unless it decomposes", "stays unless it decomposes", "stays unless it decomposes"], "optB88-vdW": ["stays unless it decomposes", "stays unless it decomposes", "stays unless it decomposes"]}, "Al₂O₃": {"r²SCAN+rVV10": ["reacts too slowly to stay", "reacts too slowly to stay", "reacts too slowly to stay"], "rev-vdW-DF2": ["reacts too slowly to stay", "reacts too slowly to stay", "reacts too slowly to stay"], "optB88-vdW": ["reacts too slowly to stay", "reacts too slowly to stay", "reacts too slowly to stay"], "HSE06-D3(BJ)": ["reacts too slowly to stay", "reacts too slowly to stay", "reacts too slowly to stay"], "ωB97M-V": ["reacts too slowly to stay", "reacts too slowly to stay", "reacts too slowly to stay"]}}, "log10_of_the_precursor's_uptake_on_Ru(0001)_over_that_on_Al₂O₃": {"without the inhibitor": {"r²SCAN+rVV10": [17.6, 15.4, 13.9], "rev-vdW-DF2": [18.5, 16.1, 14.5], "optB88-vdW": ["0.0 to 14.1", 12.2, 11.2], "spread": [18.5, 3.9, 3.3]}}, "at_250_C": {"the inhibitor": "By r²SCAN+rVV10, on Ru(0001) the inhibitor stays unless it decomposes, and on Al₂O₃ it reacts too slowly to stay. On Ru(0001) one more molecule would still lower the free energy, by about 0.1 eV, so a real layer may be denser, and may block better. On Ru(0001) no rate is given for the layer's loss by heat. The film's own surface is like Ru(0001), so in this model further doses of the inhibitor would fare on the film as they do there.", "without the inhibitor": "By r²SCAN+rVV10, on Ru(0001) the precursor binds by 3.2 eV and stays, and is assumed to be taken up at every collision, which is an upper limit, as any barrier on its way in is left out. On Ru(0001) its bound state already has a bond far longer than in the gas, and so is partly reacted. On Al₂O₃ the precursor is taken up by reacting (O–H* + Ru(EtCp)₂ → O–Ru(EtCp)* + EtCpH), at under 10^-10 s⁻¹. Its calculated uptake is at least tenfold faster on Ru(0001) by all 3 methods."}}, "run_times": {"about": "Measured hours of all the calculations that this pair draws on, most of which other records share. A card is a GPU.", "programs": ["dft", "dft", "PET-MAD-S 1.6.0", "simple-dftd3 1.7"], "r²SCAN+rVV10": {"core_hours": 1826.07, "card_hours": 1.86}, "rev-vdW-DF2": {"core_hours": 151.78}, "optB88-vdW": {"core_hours": 152.17}, "HSE06-D3(BJ)": {"core_hours": 0.86, "card_hours": 0.05}, "ωB97M-V": {"core_hours": 2.47, "card_hours": 0.11}, "searches, and other runs": {"core_hours": 482.97, "card_hours": 0.21}}}